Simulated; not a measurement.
{"step": "Mo((CH3)3CN)2(N(CH3)2)2* → Mo((CH3)3CN)2(N(CH3)2)* + N(CH3)2*", "covered_by": "Si*, 20 in the cell, or 11.4 a nm²", "face": "Mo(110)", "about": "Part of a network of reactions for the thermal atomic layer deposition of Mo on itself. The slab was cut from the crystal at rev-vdW-DF2's lattice (a = 3.149 Å), and is 6.7 Å thick, with its lowest 50% of atoms held. In rev-vdW-DF2's tests of this slab with Cl, CO and an adatom, a finer k-mesh than the energies' moved an energy of adsorption by up to 0.03 eV (1.5%), a wider cell (where the site was the same) by 0.02 eV (0.8%), and more held layers by 0.02 eV (0.9%), where the percentages are of those energies' mean size. ", "method": "Plane-wave PAW DFT in our DFT code. rev-vdW-DF2 made the structures and vibrations, from starts that learned potentials proposed, and r²SCAN+rVV10, optB88-vdW and RPBE are single points on those structures. optB88-vdW is close kin to rev-vdW-DF2, so their agreement shows little. RPBE has no dispersion, so it binds large fragments too weakly, to the slab and to each other. A star marks what is adsorbed. Energies are electronic, with no zero-point energy unless they say so. PET-MAD ran with D3 dispersion. The slab is Mo100, with its lowest 50 atoms held, in a cell of 1.75 nm² by 27.5 Å, with a dipole correction. Its k-mesh is 2×2 shifted for structures and 3×3 for energies, which are extrapolated from a Gaussian smearing of 0.2 eV. Each energy had a search for lower electronic states. rev-vdW-DF2's also tested for a magnet, and the other methods have spin only where it found one. In a bond or a structure the slab's atoms are marked (s) and the layer's (l), and z is from the slab's highest atom under the layer alone. Atoms count as bonded within 1.22 times the sum of their covalent radii plus 0.1 Å, and hollows of different stacking aren't told apart. Wavenumbers are with the slab held still, so by the reduced mass the stretch of a bond to one of its atoms is too low, by up to about half where that atom is much the lighter. The layer is held still too, so the stretch of a heavy atom's bond to one of its light atoms can be several times too low. The layer serves as the surface. Its atoms stay near their places in the lowest arrangement found in which all touch the slab, and none of the slab's moves by over about 1.8 Å. Each energy is taken against that layer alone. Whatever the equation names is added to the whole layer. Whether such a layer would form, or last at a process's temperature, isn't tested here. Each reactant and product is at its lowest found, in a cell of its own with the whole layer.", "the_layer_alone_in_rev-vdW-DF2": {"copies_by_their_bonds": {"Si to 3 Mo": 12, "Si to 4 Mo": 8}, "contacts_of_bonding_length_between_copies": {"Si–Si": 28}}, "search": "The learned potential PET-MAD began 18 scans and 40 guesses with the bonds half made, and refined the lowest. DFT tried 2 of its lowest paths, and a lower one may exist. Moves between sites are taken to be faster than the step.", "known_errors": ["Against 15 barriers of small molecules on Ru, Rh, Ir and NiAl, derived from measurements (three are those of functionals that match molecular beams, one of them RPBE), the mean absolute error was 0.41 eV (46% of the mean size) in rev-vdW-DF2, 0.50 (55%) in r²SCAN+rVV10, 0.35 (39%) in optB88-vdW and 0.16 (18%) in RPBE. On average rev-vdW-DF2 put the 7 from the gas 0.56 eV (77%) too low, the 5 splittings on the surface 0.29 eV (31%) too low and the 3 recombinations 0.28 eV (22%) too high. In rev-vdW-DF2, 29 differences between them of over 0.2 eV (0.87 on average) were 58% off, and 86% had the right sign. So rev-vdW-DF2 missed our pass mark (0.2 eV and 25%, with differences under 50% off and 85% right in sign). RPBE met it. Trends between faces are barely tested. No measured case had a halogen, a precursor or a large ligand, or was on Mo or a silicide.", "In all 26 whole reactions that were checked against tabulated enthalpies (of metal halides, carbonyls and RuO₄), all four methods put the way from the gaseous precursor to the film too far uphill, by a mean 1.6 to 1.9 eV a molecule (47% to 57% of the mean size). Their spread doesn't show this error, and how it's shared among the steps is unknown.", "That check is of clean faces. Among spectators only two values were checked, water's binding among O on Ru and CO's barrier to burning among O on Rh (with 0.44 of a layer, against the measured 0.5), and the mean absolute error was 0.18 eV (20% of the mean size) in rev-vdW-DF2, 0.33 (37%) in r²SCAN+rVV10, 0.18 (21%) in optB88-vdW and 0.27 (30%) in RPBE. These are too few for a pass.", "A lower arrangement may exist. A fragment that is no step's reactant has seldom had such a start.", "Of 161 random states and tops on covered faces, a search twice as long from another seed found one lower by over 0.1 eV for 29 (18%), by 1.12 eV at most, and only a higher one for 25. It found one for 1 of the 2 that had none.", "In 14 random cases with no spin in the narrower cells, VASP's r²SCAN+rVV10 gave the saddles' heights over their two ends within 0.008 eV of this program's on average (1.0% of their mean size), and 0.04 eV at worst."], "outcome": "The top is a saddle that was converged on DFT's forces, with a negative curvature along its mode. DFT relaxations from its two sides gave the structures before and after it. Those could stop at 0.05 eV/Å, so either may be a shelf and no true minimum.", "top_above_the_reactants_eV": {"covered": {"r²SCAN+rVV10": 0.79, "optB88-vdW": 0.71, "RPBE": 0.59}, "clean": {"rev-vdW-DF2": 0.71, "r²SCAN+rVV10": 0.74, "optB88-vdW": 0.68, "RPBE": 0.64}}, "top_above_the_free_molecule_eV": {"covered": {"r²SCAN+rVV10": -2.47, "optB88-vdW": -1.92, "RPBE": 1.61, "signs": "differ, but only by RPBE's"}, "clean": {"rev-vdW-DF2": -3.97, "r²SCAN+rVV10": -4.54, "optB88-vdW": -4.01, "RPBE": 0.21}}, "rise_of_the_top_from_the_clean_face_eV": {"r²SCAN+rVV10": 2.07, "optB88-vdW": 2.08, "RPBE": 1.4, "signs": "agree"}, "rates": {"about": "By transition-state theory, at kT/h over the highest in free energy of the top and the two sides, with no tunnelling, diffusion or count of equivalent paths. Where two fragments meet, a constant is per site, and is to be multiplied by both coverages. The adsorbate's atoms vibrate harmonically on a rigid slab, with imaginary modes and those under 50 cm⁻¹ raised to that, which understates the entropy of what is loosely bound. They leave out the layer's own vibrations and the entropy of its arrangements. The products apart have no energy here, so no rise to them is counted.", "°C": [200, 300, 400], "forward": {"rev-vdW-DF2_zero_point_change_to_the_top_eV": -0.06, "rev-vdW-DF2_prefactor_over_the_top_at_300_°C_per_s": "2.7e+13", "log10_rate_constant_per_s": {"rev-vdW-DF2": [6.2, 7.5, 8.4], "r²SCAN+rVV10": [5.5, 7.0, 8.0], "optB88-vdW": [6.4, 7.7, 8.6], "RPBE": [7.7, 8.7, 9.5], "range": [2.2, 1.7, 1.5], "range_without_RPBE": [0.9, 0.7, 0.6]}}, "from_the_gas": {"about": "Of an ideal gas that is trapped at every collision, and then either leaves or takes this step, on 15 sites a nm².", "collisions_per_site_and_s_at_10_Pa": [4500.0, 4100.0, 3700.0], "log10_chance_per_collision": {"rev-vdW-DF2": [0.0, 0.0, 0.0], "r²SCAN+rVV10": [0.0, 0.0, 0.0], "optB88-vdW": [0.0, 0.0, 0.0], "RPBE": [-29.2, -26.0, -23.8], "range": [29.2, 26.0, 23.8], "range_without_RPBE": [0.0, 0.0, 0.0]}}}, "in_rev-vdW-DF2": {"apart": {"Mo((CH3)3CN)2(N(CH3)2)2*": "Mo to 4 Si; N to 1 Si (×3)"}, "along_the_path": {"before": {"eV_against_the_top_on_the_structures_mesh": -0.58, "parting_Mo1–N34_Å": 2.52, "bonded": "Mo to 3 Si; N to 1 Si (×3)"}, "top": {"eV_against_the_top_on_the_structures_mesh": 0.0, "parting_Mo1–N34_Å": 3.24, "bonded": "Mo to 4 Si; N to 1 Si (×3)"}, "after": {"eV_against_the_top_on_the_structures_mesh": -1.44, "parting_Mo1–N34_Å": 4.66, "bonded": "Mo to 4 Si; N to 1 Si (×3)"}}, "at_the_top": {"bonds_to_the_slab_Å": {"Mo1–Si(l)": [2.54, 2.71, 2.81, 3.05], "N15–Si(l)": [1.77], "N29–Si(l)": [1.75], "N34–Si(l)": [1.91]}, "own_bonds_Å": {"C2–C6": 1.53, "C6–C7": 1.54, "C6–C11": 1.53, "Mo1–N15": 2.0, "C6–N15": 1.52, "C16–C20": 1.53, "C20–C21": 1.53, "C20–C25": 1.53, "Mo1–N29": 1.99, "C20–N29": 1.5, "C30–N34": 1.47, "N34–C35": 1.47, "Mo1–N43": 1.98, "C39–N43": 1.47, "N43–C44": 1.46}, "bader_charge_e": -1.98, "bader_charges_e": {"Mo1": 1.35, "C2": 0.01, "C6": 0.33, "C7": 0.01, "C11": 0.01, "N15": -1.49, "C16": 0.01, "C20": 0.34, "C21": 0.02, "C25": 0.01, "N29": -1.5, "C30": 0.3, "N34": -1.32, "C35": 0.3, "C39": 0.31, "N43": -1.06, "C44": 0.34}, "work_function_eV": {"the_layer_alone": 5.12, "with_it": 3.63}, "wavenumbers_cm-1": "164i 57 68 77 103 106 114 117 127 130 133 149 161 164 168 185 194 198 207 214 220 231 239 242 255 256 271 276 282 291 296 299 311 312 340 350 370 379 388 394 417 462 469 493 510 513 545 649 693 771 782 873 882 893 898 899 902 922 925 928 930 1002 1005 1008 1011 1018 1025 1049 1057 1088 1097 1113 1122 1144 1148 1189 1191 1195 1204 1209 1217 1333 1338 1339 1341 1367 1370 1377 1380 1393 1400 1404 1407 1408 1410 1413 1415 1419 1421 1423 1425 1427 1433 1436 1440 1441 1446 1451 1454 1459 1469 2852 2872 2876 2893 2927 2932 2934 2936 2937 2941 2951 2952 2953 2957 2989 2994 2997 2999 3004 3005 3011 3014 3016 3024 3036 3041 3042 3051 3057 3075"}}, "notes": ["In RPBE the reactant lies above the free molecule at this structure, so barriers and rates from that state mean little there."], "doubts": ["Some of these results are doubtful; see the notes after them."], "notes_on_the_results": {"doubts": ["Mo((CH3)3CN)2(N(CH3)2)2* moves an atom of the slab or the layer by 0.78 Å, so it doesn't simply lie on the face as that was cut.", "The top moves an atom of the slab or the layer by 0.87 Å, so it doesn't simply lie on the face as that was cut."]}, "run_times": ["a search for a fragment's layers with the learned potential PET-MAD (137 atoms): 3,176 s on 16 vCPUs (AMD EPYC).", "anneals by molecular dynamics, and relaxations with a learned potential, and not DFT (120 atoms): 84 s on one shared H100.", "relaxations with a learned potential, and not DFT (120 atoms): 1 s on one shared H100.", "rev-vdW-DF2 relaxation of a slab in our DFT code, 5 runs (120 atoms): 150 to 311 s each on 16 vCPUs (AMD EPYC, Intel Xeon).", "rev-vdW-DF2 single point on a slab in our DFT code, with a search for lower electronic states, 2 runs (120 atoms): 117 to 469 s each on 16 vCPUs (AMD EPYC).", "a search for a fragment's poses with the learned potential PET-MAD (167 atoms): 4,275 s on 16 vCPUs (Intel Xeon).", "a search for a step's saddles with the learned potential PET-MAD (167 atoms): 3,490 s on 16 vCPUs (AMD EPYC).", "rev-vdW-DF2 search for a saddle and its ends in our DFT code, with the learned potential PET-MAD choosing the steps (167 atoms): 25,726 s on 16 vCPUs (Intel Xeon).", "a run of our DFT code that needed more memory, 2 runs (120 to 167 atoms): 293 to 392 s each on 16 vCPUs (AMD EPYC, Intel Xeon).", "rev-vdW-DF2 single point on a slab in our DFT code, with a search for lower electronic states, 2 runs (120 to 167 atoms): 299 to 1,237 s each on 32 vCPUs (AMD EPYC, Intel Xeon).", "r²SCAN+rVV10 single point on a slab in our DFT code, with a search for lower electronic states, 2 runs (120 to 167 atoms): 321 to 699 s each on 16 vCPUs (AMD EPYC).", "optB88-vdW single point on a slab in our DFT code, with a search for lower electronic states, 2 runs (120 to 167 atoms): 171 to 193 s each on 16 vCPUs (AMD EPYC).", "RPBE single point on a slab in our DFT code, with a search for lower electronic states, 2 runs (120 to 167 atoms): 98 to 256 s each on 16 vCPUs (AMD EPYC, Intel Xeon).", "rev-vdW-DF2 force constants of an adsorbate by finite differences in our DFT code, 8 runs (167 atoms): 1,499 to 5,102 s each on 16 vCPUs (AMD EPYC, Intel Xeon)."]}